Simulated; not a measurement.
{"formula": "CaPtP", "space_group": "Pmc2_1", "property": "orbital make-up of the electronic states", "method": {"name": "r²SCAN, with Löwdin's projections of the states", "program": "our DFT code", "known_error": "In our tests on 61 crystals, our DFT code and VASP agreed within 0.05 eV on a centre and 1 point on a share nine times in ten, but another choice of orbitals often changes a share by 10 to 60% of itself, and typically moves a centre by 0.1 eV, or by 0.3 for an early metal's d and 0.7 for a metal's p."}, "notes": ["Our DFT code projects the states on free atoms' orbitals, made orthogonal by Löwdin's method, and our own script averages over energy, so counts and shares are approximate.", "A shell's centre is the mean energy of the middle 80% of its filled states, over all its element's atoms, and its marks are the means around their 10% and 90% points. Its count includes its share of the bonds, so a formally empty shell has one too.", "Energies are from the Fermi level, and states are counted down to −12 eV, or −17 for P 3p. A shell may have gaps between its marks, so its centre is a mean and needn't be a level. Weight in a distant band can pull a mark far out, and the centre too.", "Densities of states are of both spins, and are converged to about 5%, except beside narrow peaks and in dips. Those at the Fermi level are averaged over about 0.1 eV, so beside a steep edge they take in its tail.", "The rest of the states lies in shells that aren't named, such as most elements' outer s, or in no orbital, as between the atoms. Most metals' empty p shells aren't projected on, so their neighbours' counts and shares take in part of that weight.", "The empty d shell of Ca is projected on for the shares, and not for the counts.", "The d shell of Ca is wide enough to take in part of the neighbours' states, so its weight at the Fermi level can be too high.", "These states are calculated without spin–orbit coupling, which would split Pt 5d."], "caution": "The crystal's structure or ground state is in some doubt; see the notes after the results.", "values": {"filled_shells": {"Pt 5d": {"electrons_per_atom": 9.0, "centre_eV": -4.17, "lower_mark_eV": -6.3, "upper_mark_eV": -2.3}, "P 3p": {"electrons_per_atom": 4.2, "centre_eV": -4.01, "lower_mark_eV": -6.9, "upper_mark_eV": -1.1}}, "states_at_the_fermi_level_per_eV_per_atom": 0.051, "mean_states_per_eV_per_atom_in_ranges_from_the_fermi_level": {"−1.5 to 0 eV": 0.34, "−0.3 to 0 eV": 0.059, "0 to 0.3 eV": 0.11, "0 to 1.5 eV": 0.38}, "shares_at_the_fermi_level_percent": {"Ca 3d": 33, "P 3p": 22, "Pt 5d": 18, "the rest": 27}, "states_at_the_fermi_level_per_eV_per_atom_of_its_element": {"Ca 3d": 0.051, "Pt 5d": 0.028, "P 3p": 0.034}}, "structure": {"cell": {"a": 4.354, "b": 8.323, "c": 6.533}, "sites": [["Ca", "2a", 0, 0.0871, 0], ["Ca", "2a", 0, 0.373, 0.4347], ["Pt", "2b", 0.5, 0.1576, 0.6853], ["Pt", "2b", 0.5, 0.3319, 0.0661], ["P", "2b", 0.5, 0.1163, 0.3169], ["P", "2b", 0.5, 0.4283, 0.7393]], "relaxed_in": "r²SCAN", "starting_structure": "a calculated one from the Materials Project"}, "ground_state": {"method": "r²SCAN", "program": "our DFT code", "energy_above_hull_meV_per_atom": 0, "magnetic_order": "none"}, "notes_on_the_results": {"notes": ["Within 1.5 eV of the Fermi level the density of states, per eV and atom and averaged over about 0.1 eV, is highest (0.71) at −1.30 eV. It stays above half of that from −2.18 to −0.78 eV. Within 1.5 eV of the Fermi level it is lowest (0.040) at −0.05 eV.", "The remaining notes are on the crystal's structure and ground state.", "The ground state's bands, in r²SCAN, touch or overlap only slightly, and that functional can close a real gap."]}, "run_times": {"this_property": ["Our DFT code, r²SCAN single point with density of states, 2 runs (12 atoms, 240 k-points, 1,200-point k-mesh for the density of states): 32 to 69 s each on 16 vCPUs (AMD EPYC).", "Of these, the runs added for the analysis of the shells used 18 vCPU-minutes.", "Of these, the runs added for the analysis of the Fermi level used 8.5 vCPU-minutes."]}}